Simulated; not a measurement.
{"formula": "Ba4Pd3", "space_group": "R-3m", "property": "electric field gradients and quadrupole couplings", "method": {"name": "r²SCAN", "program": "our DFT code", "known_error": "In our tests on 74 crystals, 83 quadrupole couplings of various elements lay typically 10% from the measured ones, and within 25% four times in five, though small ones can be far off."}, "notes": ["The gradients are for atoms at rest. Vzz is the tensor's principal value of largest size. A coupling is the size of eQVzz/h, for the isotope's tabulated quadrupole moment Q (Stone, IAEA, INDC(NDS)-0833, 2021). A site's number counts its element's sites in the structure's order.", "The remaining notes are on the crystal's structure and ground state.", "Another structure of this formula, one from OQMD in space group I-43d, lies 22 meV per atom below the crystal."], "caution": "Some of these results are doubtful; see the notes after them.", "structure": {"cell": {"a": 5.454, "c": 27.083}, "sites": [["Ba", "6c", 0, 0, 0.1228], ["Ba", "6c", 0, 0, 0.3727], ["Pd", "3a", 0, 0, 0], ["Pd", "6c", 0, 0, 0.2477]], "relaxed_in": "r²SCAN", "starting_structure": "a calculated one from the Alexandria database"}, "values": {"sites": {"Ba1": {"Vzz_1e21_V_per_m2": -5.51, "asymmetry": 0.0, "Vzz_axis": "along c (towards a neighbouring Pd)", "isotope": "137Ba", "quadrupole_coupling_size_MHz": 31.4, "highest_NQR_line_MHz": 15.7}, "Ba2": {"Vzz_1e21_V_per_m2": 4.87, "asymmetry": 0.0, "Vzz_axis": "along c (towards a neighbouring Pd)", "isotope": "137Ba", "quadrupole_coupling_size_MHz": 27.8, "highest_NQR_line_MHz": 13.9}, "Pd1": {"Vzz_1e21_V_per_m2": -0.09, "asymmetry": 0.0, "isotope": "105Pd", "quadrupole_coupling_size_MHz": 1.48, "highest_NQR_line_MHz": 0.445}, "Pd2": {"Vzz_1e21_V_per_m2": -0.78, "asymmetry": 0.0, "isotope": "105Pd", "quadrupole_coupling_size_MHz": 12.4, "highest_NQR_line_MHz": 3.73}}}, "ground_state": {"method": "r²SCAN", "program": "our DFT code", "energy_above_hull_meV_per_atom": 41, "magnetic_order": "none"}, "notes_on_the_results": {"notes": ["The gradient at Pd1 and Pd2 is what is left of large parts that cancel. In our repeats of gradients over 0.3 × 10²¹ V/m² that passed our other checks, our DFT code's and VASP's sizes differed by over a quarter at 3 of 36 sites of Pd and 12 of 55 of Pt.", "At Pd1 and Pd2, a coarser mesh of k-points may change the gradient by up to a quarter, or by 0.04 × 10²¹ V/m² where it is small."]}, "run_times": {"this_property": ["Our DFT code, r²SCAN single point with electric field gradients (7 atoms, 1,728 k-points): 30 s on 16 vCPUs (Intel Xeon).", "Our DFT code, r²SCAN single point with electric field gradients (7 atoms, 864 k-points): 24 s on 4 vCPUs (Intel Xeon).", "Together these used 9.6 vCPU-minutes."]}}